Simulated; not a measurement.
{"formula": "BaNiMo2O8", "space_group": "R-3", "property": "band gap", "method": {"name": "HSE06, without phonons or spin–orbit coupling", "program": "dft", "known_error": "In our tests on 44 magnetic insulators of 3d metals, HSE06 missed the measured gap, mostly an edge of absorption, by 0.7 eV on average, and was usually too wide."}, "notes": ["The least direct gap is taken within one spin.", "Excitations within a partly filled d shell can absorb light far below this gap.", "Coordinates of k are in the reciprocal axes of the conventional cell.", "The remaining notes are on the crystal's structure and ground state.", "r²SCAN+U can choose the wrong magnetic order, or give one to a crystal that really has none."], "caution": "The crystal's structure or ground state is in some doubt; see the notes after the results.", "values": {"band_gap_eV": 4.77, "gap_type": "between opposite spins", "valence_top_at": "zone-boundary point k = (0.5, 0, 0.5)", "conduction_bottom_at": "zone-boundary point k = (0.5, 0, 0.5)", "least_direct_gap_eV": 4.98, "least_direct_gap_at": "zone-boundary point k = (0.5, 0, 0.5)", "sizes_of_the_largest_moments_within_atomic_spheres_μB": {"Ni": 1.72}}, "structure": {"cell": {"a": 5.174, "c": 22.037}, "sites": [["Ba", "3a", 0, 0, 0], ["Ni", "3b", 0, 0, 0.5], ["Mo", "6c", 0, 0, 0.2391], ["O", "6c", 0, 0, 0.3192], ["O", "18f", 0.0048, 0.3437, 0.1132]], "relaxed_in": "r²SCAN+U (U = 2.4 eV on Ni and 2.7 eV on Mo)", "starting_structure": "a calculated one from the Alexandria database"}, "ground_state": {"method": "r²SCAN+U", "program": "dft", "energy_above_hull_meV_per_atom": 74, "band_gap_eV": 3.76, "magnetic_order": "ferromagnetic", "kind_of_order_is_decided_in_this_method": false}, "notes_on_the_results": {"notes": ["The valence top is in the majority spin, and the conduction bottom in the other.", "The remaining notes are on the crystal's structure and ground state.", "The magnetic order is undecided, since the lowest states are too close to rank with confidence."]}, "run_times": {"this_property": ["HSE06 single point (12 atoms, 32 k-points, spin-polarised): 14 s on 16 vCPUs (AMD EPYC)."]}}